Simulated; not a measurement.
{"formula": "RbPuSnSe3", "space_group": "P2_1/m", "property": "electric field gradients and quadrupole couplings", "method": {"name": "r²SCAN+rVV10", "program": "dft", "known_error": "In our tests on 74 crystals, none a known magnet or with a U, 83 quadrupole couplings lay typically 10% from the measured ones, but small ones can be far off, and in four salts with nearly degenerate d orbitals Fe's Mössbauer splittings were mostly 1.6 to 3 times too large."}, "notes": ["The gradients are for atoms at rest. Vzz is the tensor's principal value of largest size. A coupling is the size of eQVzz/h, for the isotope's tabulated quadrupole moment Q (Stone, IAEA, INDC(NDS)-0833, 2021). A site's number counts its element's sites in the structure's order.", "Spin–orbit coupling is left out, which can move the gradients at and beside Pu and Sn. In our tests it moved some heavy elements' by next to nothing, and Bi's in Bi₂Se₃ by over half.", "The gradients are those of the magnetic state, whose order, uneven filling of the orbitals or slight distortion can give a site a gradient or an asymmetry that the structure's symmetry forbids. Where it makes a site's atoms differ, the largest is given. An NQR line leaves out the hyperfine field of that order, which would split it.", "The remaining notes are on the crystal's structure and ground state.", "A partly filled 5f shell has several states in r²SCAN, and a calculation can end in one that is up to 0.1 eV per atom above the lowest, with another gap and another ranking of the magnetic orders.", "r²SCAN puts the filled 5f levels of plutonium too high and the empty ones too low, so the real gap may be much wider than r²SCAN's.", "The ground state's two gaps alone don't show whether spin–orbit coupling has inverted the bands.", "With spin–orbit coupling a gap in r²SCAN+rVV10 is usually too narrow, unless the bands are inverted, so it needn't be nearer the real one than the gap without.", "r²SCAN+rVV10 can choose the wrong magnetic order, or give one to a crystal that really has none."], "caution": "Some of these results are doubtful; see the notes after them.", "structure": {"cell": {"a": 8.769, "b": 4.249, "c": 11.34, "beta": 107.57}, "sites": [["Rb", "2e", 0.2243, 0.25, 0.2639], ["Pu", "2e", 0.6398, 0.25, 0.1535], ["Sn", "2e", 0.1416, 0.25, 0.5591], ["Se", "2e", 0.1135, 0.25, 0.7844], ["Se", "2e", 0.5973, 0.25, 0.8917], ["Se", "2e", 0.6489, 0.25, 0.4165]], "relaxed_in": "r²SCAN+rVV10", "starting_structure": "a calculated one from the Alexandria database"}, "values": {"sites": {"Rb": {"Vzz_1e21_V_per_m2": -3.47, "asymmetry": 0.27, "Vzz_axis": "at 47° to its shortest bond (to Se)", "isotope": "87Rb", "quadrupole_coupling_size_MHz": 11.2, "highest_NQR_line_MHz": 5.66}, "Pu": {"Vzz_1e21_V_per_m2": null}, "Sn": {"Vzz_1e21_V_per_m2": -11.4, "asymmetry": 0.15}, "Se1": {"Vzz_1e21_V_per_m2": 23.6, "asymmetry": 0.14}, "Se2": {"Vzz_1e21_V_per_m2": -2.42, "asymmetry": 0.88}, "Se3": {"Vzz_1e21_V_per_m2": -16.4, "asymmetry": 0.92}}}, "ground_state": {"method": "r²SCAN+rVV10", "program": "dft", "energy_above_hull_meV_per_atom": 38, "magnetic_order": "ferromagnetic", "kind_of_order_is_decided_in_this_method": false}, "notes_on_the_results": {"notes": ["In 10²¹ V/m², Vzz comes out as +10.9 (asymmetry 0.10) at Pu. That isn't given as a value, since the f shell may be partly filled, and this calculation can't be relied on for which of its orbitals are filled.", "Where the asymmetry is near 1, Vzz's sign and axis say little.", "The remaining notes are on the crystal's structure and ground state.", "The ground state's moments on plutonium are the spins alone, without the orbital moments that spin–orbit coupling brings. The real moments on plutonium, and their order, may be quite different, or they may vanish.", "The magnetic order is undecided, since the lowest states are too close to rank with confidence."]}, "run_times": {"this_property": ["r²SCAN+rVV10 single point with electric field gradients (12 atoms, 120 k-points, spin-polarised): 95 s on 16 vCPUs (Intel Xeon)."]}}